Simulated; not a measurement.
{"formula": "CoSb2", "space_group": "Pnnm", "property": "phonon-limited electrical resistivity", "method": {"name": "An attempt at harmonic phonons and their coupling to the electrons by linear response in r²SCAN, without spin–orbit coupling", "program": "dft", "known_error": "In our tests, several metals that have been made had an imaginary phonon in PBEsol, and of the 48 that didn't, three had one in r²SCAN."}, "notes": ["The remaining notes are on the crystal's structure and ground state.", "A real form can lie above another if it is made at high pressure or temperature. DFT can also misrank two forms, as r²SCAN puts rutile above anatase, and hcp Co above bcc.", "r²SCAN puts the magnetic metals Cr, Fe and Co too low in energy beside many of their compounds, so one that has been made can seem unstable, most of all where that element is among its competing phases."], "caution": "The crystal's structure or ground state is in some doubt; see the notes after the results.", "structure": {"cell": {"a": 5.575, "b": 6.386, "c": 3.391}, "sites": [["Co", "2a", 0, 0, 0], ["Sb", "4g", 0.2006, 0.3581, 0]], "relaxed_in": "r²SCAN", "starting_structure": "a calculated one from the Materials Project"}, "values": {"resistivity_300K_microohm_cm": null}, "ground_state": {"method": "r²SCAN", "program": "dft", "energy_above_hull_meV_per_atom": 46, "magnetic_order": "none"}, "notes_on_the_results": {"notes": ["No value is given. In r²SCAN it has an imaginary harmonic phonon, of 11.4i meV at q = (0.5, 0, 0.5) in the reciprocal axes of the cell that is given. The crystal may distort, or be held by its atoms' own motion, or the functional may be wrong. Over the two modes of that frequency, Co has 73% of the atoms' mean square displacement and Sb 27%. That displacement is 72% along c and 25% along a. Of the mean square motion between Co and its nearest neighbours (Sb), 9% is along the bonds and the rest across them.", "The remaining notes are on the crystal's structure and ground state.", "Another structure of this formula, one from the Materials Project in space group P2_1/c, lies 10 meV per atom below the crystal."]}, "run_times": {"this_property": ["r²SCAN single point, 2 runs (6 atoms): 5 s (72 k-points) and 13 s (756 k-points) on 4 vCPUs (AMD EPYC).", "r²SCAN relaxation (6 atoms, 320 k-points, 3 steps): 13 s on 4 vCPUs (AMD EPYC).", "r²SCAN DFPT electron–phonon coupling with its ground state, Boltzmann resistivity and Eliashberg equations, stopped early after an imaginary phonon (6 atoms, 324 k-points, 12-point q-mesh): 2.4 min on 60 vCPUs (Intel Xeon).", "Together these used 2.4 vCPU-hours."]}}